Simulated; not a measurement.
{"fragment": "AlBr", "formula": "AlBr", "face": "Mo(111)", "about": "Part of a network of reactions for the thermal atomic layer deposition of Mo on itself. The slab was cut from the crystal at rev-vdW-DF2's lattice (a = 3.149 Å), and is 9.7 Å thick, with its lowest 50% of atoms held. In rev-vdW-DF2 its surface energy is 8% above that of the lowest face that was tried, (110). In rev-vdW-DF2's tests of this slab with Cl, CO and an adatom, a finer k-mesh than the energies' moved an energy of adsorption by up to 0.03 eV (1.5%), a wider cell (where the site was the same) by 0.010 eV (0.6%), and more held layers by 0.06 eV (3.7%), where the percentages are of those energies' mean size.", "method": "Plane-wave PAW DFT. rev-vdW-DF2 made the structures and vibrations, from starts that learned potentials proposed, and r²SCAN+rVV10, optB88-vdW and RPBE are single points on those structures. optB88-vdW is close kin to rev-vdW-DF2, so their agreement shows little, and RPBE has no dispersion, so it binds large fragments too weakly. A star marks what is adsorbed. Each fragment is alone in its cell on a clean face, where a film that grows is crowded and rough. Energies are electronic, with no zero-point energy unless they say so. The slab is Mo84, with its lowest 42 atoms held, in a cell of 1.20 nm² by 25 Å, with a dipole correction. Its k-mesh is 2×2 shifted for structures and 3×3 shifted for energies, which are extrapolated from a Gaussian smearing of 0.2 eV. Each energy had a search for lower electronic states. rev-vdW-DF2's also tested for a magnet, and the other methods have spin only where it found one. Free molecules and solids were relaxed in rev-vdW-DF2 too, in cells and meshes of their own, and each method has one cutoff for them and the slab. Atoms count as bonded within 1.22 times the sum of their covalent radii plus 0.1 Å, and hollows of different stacking aren't told apart. Wavenumbers are with the slab held still, so by the reduced mass the stretch of a bond to one of its atoms is too low, by up to about half where that atom is much the lighter.", "search": "The learned potential PET-MAD relaxed 40 starts, which were made by docking it at random sites. It then tried 16 changes to the lowest. Another learned potential relaxed 48 more starts. DFT relaxed 3 of the proposed structures.", "known_errors": ["Against 9 binding energies of H, O and small molecules on Ru, Rh and Ir, derived from measurements, the mean absolute error was 0.33 eV (29% of the mean size) in rev-vdW-DF2, 0.49 (43%) in r²SCAN+rVV10, 0.33 (29%) in optB88-vdW and 0.29 (25%) in RPBE. In rev-vdW-DF2, all of them were too strong. RPBE's error is mostly that of NH₃ and two alkanes, which it binds too weakly or not at all. In rev-vdW-DF2, 7 differences between them of over 0.2 eV (0.61 on average) were 25% off, and 100% had the right sign. So rev-vdW-DF2 missed our pass mark (0.2 eV and 25%, with differences under 50% off and 85% right in sign). Trends between faces are barely tested. No measured case had a halogen, a precursor or a large ligand, or was on Mo or a compound.", "In all 26 whole reactions that were checked against tabulated enthalpies (of metal halides, carbonyls and RuO₄), all four methods put the way from the gaseous precursor to the film too far uphill, by a mean 1.6 to 1.9 eV a molecule (47% to 57% of the mean size). Their spread doesn't show this error, and how it's shared among the steps is unknown.", "A random 75 early fragments were searched again, about three times as hard and from another seed. In rev-vdW-DF2 that found a state over 0.1 eV lower (3% of a mean formation energy) in 6 of them, by at most 0.8 eV. The larger ones among them had had about 50 to 65 starts on PET-MAD, where later ones have 112."], "first_starts_that_became_something_else_on_PET-MAD": {"Al* + Br*": 23}, "adsorption_energy_eV": {"reaction": "AlBr(g) → AlBr*", "rev-vdW-DF2": -3.64, "r²SCAN+rVV10": -4.26, "optB88-vdW": -3.52, "RPBE": -3.14, "range": "1.12 eV, 31% of their mean size (0.74 eV without RPBE)", "signs": "agree"}, "formation_energy_eV": {"reaction": "Al(solid) + HBr(g) → AlBr* + 0.5 H2(g)", "rev-vdW-DF2": -3.26, "r²SCAN+rVV10": -3.51, "optB88-vdW": -3.32, "RPBE": -2.83, "range": "0.68 eV, 21% of their mean size (0.25 eV without RPBE)", "signs": "agree"}, "desorption": {"about": "Whole, by detailed balance with an ideal gas, assuming that every collision sticks with no barrier, on 15 sites a nm². It may react sooner. The adsorbate's atoms vibrate harmonically on a rigid slab, with imaginary modes and those under 50 cm⁻¹ raised to that, which understates the entropy of what is loosely bound.", "°C": [200, 300, 400], "rev-vdW-DF2_zero_point_change_on_adsorbing_eV": 0.04, "free_energy_of_adsorption_at_10_Pa_eV": {"rev-vdW-DF2": [-2.42, -2.18, -1.94], "r²SCAN+rVV10": [-3.04, -2.8, -2.55], "optB88-vdW": [-2.3, -2.06, -1.82], "RPBE": [-1.92, -1.68, -1.44]}, "log10_rate_constant_per_s": {"rev-vdW-DF2": [-21.9, -15.3, -10.7], "r²SCAN+rVV10": [-28.5, -20.7, -15.3], "optB88-vdW": [-20.6, -14.2, -9.8], "RPBE": [-16.6, -10.9, -7.0], "range": [11.9, 9.8, 8.3], "range_without_RPBE": [7.9, 6.5, 5.5]}}, "in_rev-vdW-DF2": {"bonded": "Al to 7 Mo; Br to 1 Mo", "bonds_to_the_slab_Å": {"Al1–Mo(s)": [2.63, 2.77, 2.77, 2.84, 3.03, 3.06, 3.07], "Br2–Mo(s)": [2.63]}, "own_bonds_Å": {"Al1–Br2": 2.56}, "bader_charge_e": 0.05, "bader_charges_e": {"Al1": 0.72, "Br2": -0.67}, "work_function_eV": {"clean": 4.27, "with_it": 4.47}, "d_band_centre_of_the_bonded_atoms_when_clean_eV": -0.17, "largest_move_of_a_slab_atom_Å": 0.17, "wavenumbers_cm-1": "33 58 135 175 212 293", "structure_Å": "Al1 0.00 0.00 1.02; Br2 -1.30 -1.49 2.66; Mo(s) -0.03 -0.05 -1.61; Mo(s) -2.51 0.44 -0.69; Mo(s) 0.80 -2.42 -0.69; Mo(s) 1.65 1.90 -0.67; Mo(s) -0.89 2.42 0.02; Mo(s) 2.52 -0.53 0.02; Mo(s) -1.77 -2.04 0.13"}, "doubts": ["Some of these results are doubtful; see the notes after them."], "notes_on_the_results": {"doubts": ["In DFT 1 of its 3 starts didn't stay whole, and the lowest of those became Al* + Br*, so this minimum may be a high and short-lived one, whose energy is no guide to how strongly the face binds it."]}, "run_times": ["a search for a fragment's poses with the learned potential PET-MAD (86 atoms): 129 s on 16 vCPUs (AMD EPYC).", "relaxations with a learned potential, and not DFT (86 atoms): 6 s on one shared H100.", "rev-vdW-DF2 relaxation of a slab, 4 runs (84 to 86 atoms): 71 to 502 s each on 16 vCPUs (AMD EPYC, Intel Xeon).", "rev-vdW-DF2 single point on a slab, with a search for lower electronic states, 3 runs (84 to 86 atoms): 55 to 929 s each on 16 vCPUs (AMD EPYC, Intel Xeon).", "r²SCAN+rVV10 single point on a slab, with a search for lower electronic states, 2 runs (84 to 86 atoms): 183 to 277 s each on 16 vCPUs (AMD EPYC).", "optB88-vdW single point on a slab, with a search for lower electronic states, 2 runs (84 to 86 atoms): 81 to 88 s each on 16 vCPUs (AMD EPYC, Intel Xeon).", "RPBE single point on a slab, with a search for lower electronic states, 2 runs (84 to 86 atoms): 116 to 168 s each on 16 vCPUs (Intel Xeon).", "rev-vdW-DF2 force constants of an adsorbate by finite differences in the DFT code (86 atoms): 264 s on 16 vCPUs (AMD EPYC)."]}